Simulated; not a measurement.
{"formula": "CmFeAsO", "space_group": "P4/nmm", "property": "effective masses", "method": {"name": "r²SCAN without spin–orbit coupling or phonons, as the bare bands' conductivity masses, averaged over each edge's carriers at 300 K", "program": "The DFT code and BoltzTraP2 26.3.1", "known_error": "We have no test on magnets or on f bands, whose masses depend strongly on the functional."}, "notes": ["A carrier's mass is the harmonic mean over directions.", "The distance to the next band is the least at one k-point, among the states within 0.1 eV of the edge.", "The masses are averaged over magnetic domains.", "The moments are held in their order, which a real crystal may have lost at 300 K. Another order, even of nearly the same energy, can halve or double a heavy mass.", "In reality an actinide's 5f bands are much changed by spin–orbit coupling and by correlation, which are left out, so the figures for any edge that is made of them are only a rough guide.", "The remaining notes are on the crystal's structure and ground state.", "Nearly all the compounds of Cm from which the hull is built are copies of like elements' compounds, so a missing competing phase is likelier than usual.", "In square sheets of Fe in tetrahedra, r²SCAN gives moments that are too large, and often a gap. Real crystals with such sheets are mostly metals, with smaller moments or, as in FeSe and LiFeAs, no magnetic order.", "r²SCAN can choose the wrong magnetic order, or give one to a crystal that really has none."], "caution": "Some of these results are doubtful; see the notes after them.", "values": {"electron_mass_mₑ": 2.3, "electron_masses_by_direction_mₑ": {"in the ab plane": 1.7, "along c": 7.5}, "electron_density_of_states_mass_mₑ": 5.6, "effective_density_of_conduction_states_at_300_K_per_cm3": 3.3e+20, "distance_to_the_next_conduction_band_of_its_spin_eV": 0.0, "hole_mass_mₑ": 0.71, "hole_masses_by_direction_mₑ": {"in the ab plane": 0.48, "along c": 8.5}, "hole_density_of_states_mass_mₑ": 1.0, "effective_density_of_valence_states_at_300_K_per_cm3": 2.6e+19, "distance_to_the_next_valence_band_of_its_spin_eV": 0.87}, "structure": {"origin_choice": 2, "cell": {"a": 3.958, "c": 8.677}, "sites": [["Cm", "2c", 0.25, 0.25, 0.362], ["Fe", "2a", 0.75, 0.25, 0], ["As", "2c", 0.25, 0.25, 0.8366], ["O", "2b", 0.75, 0.25, 0.5]], "relaxed_in": "r²SCAN", "starting_structure": "a guess, made by putting other elements into another crystal's structure, with its cell estimated from like compounds, by learned potentials and a fit to DFT's volumes"}, "ground_state": {"method": "r²SCAN", "program": "dft", "energy_above_hull_meV_per_atom": 0, "magnetic_order": "antiferromagnetic"}, "notes_on_the_results": {"notes": ["HSE06 puts a band edge in another valley, so the masses may differ from these.", "The gap of these bands, 0.34 eV, is well under HSE06's, 1.06, so their edges may be other states than the real ones, or have other shapes.", "The real crystal may be a metal, without these band edges.", "The magnetic cell is twice as large as the crystal's primitive cell. That folds the bands, so the next band can be the same one, brought from another wavevector.", "The remaining notes are on the crystal's structure and ground state.", "In its magnetic order, a distortion strains the crystal by up to 1.1%, which is averaged out in the structure that is given."]}, "run_times": {"this_property": ["r²SCAN single point with band energies, 6 runs (16 atoms, 150 k-points, spin-polarised): from 58 s (bands at 64 k-points) to 3.0 min (bands at 320 k-points) on 16 vCPUs (Intel Xeon), summing to 12 min.", "BoltzTraP2, band interpolation and Boltzmann transport (16 atoms, 6 bands, 745 irreducible k-points): 30 s on 4 vCPUs (AMD EPYC).", "Together these used 3.2 vCPU-hours."]}}